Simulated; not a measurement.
{"formula": "CaBiFe2O6", "space_group": "I4mm", "property": "orbital make-up of the electronic states", "method": {"name": "r²SCAN+U (U = 2.5 eV on Fe), with Löwdin's projections of the states", "program": "our DFT code", "known_error": "In our tests on eleven compounds of Cr to Ni, VASP's U, which acts on other orbitals than our DFT code's, gave the d states 1 to 9 points more of the valence edge, in one made the lowest empty state another band's, and moved the d states' centre up by up to 0.4 eV and the anion's p down by up to 0.6 in the five where those were compared, while another choice of orbitals often changes a share by 10 to 60% of itself."}, "notes": ["Our DFT code projects the states on free atoms' orbitals, made orthogonal by Löwdin's method, and our own script averages over energy, so counts and shares are approximate.", "A shell's centre is the mean energy of the middle 80% of its filled states, over all its element's atoms, and its marks are the means around their 10% and 90% points. Its count includes its share of the bonds, so a formally empty shell has one too.", "What a shell has below the lowest energy that is counted, as in the 2s bands of N, O and F, is left out, so its count can be short.", "Energies are from the Fermi level, and states are counted down to −12 eV, or −17 for Bi 6s. A shell may have gaps between its marks, so its centre is a mean and needn't be a level. Weight in a distant band can pull a mark far out, and the centre too.", "The U lowers the filled states of the shell that it acts on and raises the empty ones, so these figures depend on its size.", "Densities of states are of both spins, and are converged to about 5%, except beside narrow peaks and in dips. Those at the Fermi level are averaged over about 0.1 eV, so beside a steep edge they take in its tail.", "The rest of the states lies in shells that aren't named, such as most elements' outer s, or in no orbital, as between the atoms. Most metals' empty p shells aren't projected on, so their neighbours' counts and shares take in part of that weight.", "The empty d shell of Ca is projected on for the shares, and not for the counts.", "The d shell of Ca is wide enough to take in part of the neighbours' states, so its weight at the Fermi level can be too high.", "These states are calculated without spin–orbit coupling, which would split Bi 6p.", "The remaining notes are on the crystal's structure and ground state.", "r²SCAN+U can choose the wrong magnetic order, or give one to a crystal that really has none."], "caution": "The crystal's structure or ground state is in some doubt; see the notes after the results.", "structure": {"cell": {"a": 5.515, "c": 7.756}, "sites": [["Ca", "2a", 0, 0, 0], ["Bi", "2a", 0, 0, 0.4776], ["Fe", "4b", 0, 0.5, 0.2784], ["O", "4b", 0, 0.5, 0.0433], ["O", "8c", 0.2415, 0.2415, 0.3097]], "relaxed_in": "r²SCAN+U (U = 2.5 eV on Fe)", "starting_structure": "a calculated one from the Alexandria database"}, "values": {"filled_shells": {"Bi 6s": {"electrons_per_atom": 1.8, "centre_eV": -8.72, "lower_mark_eV": -9.9, "upper_mark_eV": -1.8}, "Bi 6p": {"electrons_per_atom": 1.3, "centre_eV": -3.71, "lower_mark_eV": -6.0, "upper_mark_eV": -1.6}, "Fe 3d": {"electrons_per_atom": 5.7, "centre_eV": -5.64, "lower_mark_eV": -7.0, "upper_mark_eV": -1.7}, "O 2p": {"electrons_per_atom": 5.1, "centre_eV": -2.83, "lower_mark_eV": -6.0, "upper_mark_eV": -0.9}}, "states_at_the_fermi_level_per_eV_per_atom": 0.074, "mean_states_per_eV_per_atom_in_ranges_from_the_fermi_level": {"−1.5 to 0 eV": 0.61, "−0.3 to 0 eV": 0.16, "0 to 0.3 eV": 0.046, "0 to 1.5 eV": 0.067}, "shares_at_the_fermi_level_percent": {"O 2p": 72, "Fe 3d": 24, "the rest": 3}, "states_at_the_fermi_level_per_eV_per_atom_of_its_element": {"Ca 3d": 0.001, "Bi 6s": 0.001, "Bi 6p": 0.003, "Fe 3d": 0.088, "O 2p": 0.089}}, "ground_state": {"method": "r²SCAN+U", "program": "our DFT code", "energy_above_hull_meV_per_atom": 90, "magnetic_order": "antiferromagnetic"}, "notes_on_the_results": {"notes": ["Within 1.5 eV of the Fermi level the density of states, per eV and atom and averaged over about 0.1 eV, is highest (1.04) at −1.20 eV. It stays above half of that from −2.83 to −0.83 eV, which reaches beyond those 1.5 eV. Within 1.5 eV of the Fermi level it is lowest (0.000) at the upper end of that range.", "The remaining notes are on the crystal's structure and ground state.", "Against the structure on which the magnetic orders were first compared, the lowest one's relaxation strains the crystal by up to 1.8%.", "The electrons with a U may settle in several states, and this is the lowest that a search found in this cell.", "The crystal comes out as a metal with its U, which suits insulators: a U favours moments, and an order of charges or orbitals that would open a gap can be missed."]}, "run_times": {"this_property": ["Our DFT code, r²SCAN+U single point with density of states, 2 runs (20 atoms, 245 k-points, 1,296-point k-mesh for the density of states, spin-polarised): 2.3 to 2.8 min each on 16 vCPUs (Intel Xeon).", "Of these, the runs added for the analysis of the shells (methods run: r²SCAN+U) used 36 vCPU-minutes.", "Of these, the runs added for the analysis of the Fermi level (methods run: r²SCAN+U) used 44 vCPU-minutes.", "A calculation may also rest on runs that weren't added for it."]}}